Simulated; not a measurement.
{"formula": "Sr2LaGe6", "space_group": "P6/mmm", "property": "optical response and colour of a metal", "method": {"name": "r²SCAN", "program": "dft", "known_error": "In our tests on 21 metals, its reflectance near 633 nm missed the measured one by 4 percentage points in the median, but by 19 to 28 in copper, TiN and AuAl₂, and in an earlier test by 38 in VN."}, "notes": ["The spectrum is that of independent particles, without local fields or spin–orbit coupling. The free electrons' damping isn't calculated, but taken as 0.1 eV. The transitions between bands are smeared by 0.1 eV, and their lifetimes, which would smooth peaks and dips, are left out.", "A reflectance is a flat surface's at normal incidence, and the colour is that of its mirror reflection in daylight. They and ε are means over polarisations. The film is free-standing and has that mean ε, and the sunlight is AM1.5G. The sphere is far smaller than the wavelength, and a value for a range is a mean over photon energy. The dip is the lowest clear local minimum from 390 to 750 nm, and its place is only rough.", "r²SCAN misplaces the f levels of La, so the transitions from or to them are unreliable.", "The lowest plasmon is taken as the first energy at which ε₁ rises through zero with an ε₂ under 2, or under 5 if that zero is sharp. The strongest peak of energy loss can lie far higher. Over 8 eV ε₁ often grazes zero, so the plasmon can be many eV wide, and another zero could have counted. Its energy hasn't been tested against measurement."], "values": {"unscreened_plasma_energy_of_free_electrons_eV": 4.5, "least_unscreened_plasma_energy_over_polarisations_eV": 3.54, "polarisation_of_plasmon_and_onset": "across c", "lowest_plasmon_eV": 13.32, "interband_onset_eV": null, "reflectance_percent": {"450 nm": 51, "550 nm": 55, "633 nm": 55, "650 nm": 54}, "permittivity_at_633_nm": {"ε1": -6.7, "ε2": 23}, "dip_in_reflectance": {"wavelength_nm": 700, "reflectance_percent": 51}, "interband_ε2": {"0.5 eV": 43, "0.75 eV": 49, "1 eV": 46, "1.25 eV": 28, "1.5 eV": 18, "2 eV": 21, "3 eV": 8.7, "5 eV": 6.7}, "plasmonic_quality_−ε1/ε2_at_633_nm": 0.29, "colour_CIELAB": {"L*": 79, "a*": -1, "b*": 4, "C*": 4}, "sunlight_absorbed_by_an_opaque_piece_percent": 40, "daylight_through_a_10_nm_film_percent": 25, "width_of_hyperbolic_range_eV": 0.0, "absorption_of_a_small_sphere_in_water_um2_per_um3": {"400 to 700 nm": 18, "700 to 1350 nm": 7.4}, "mean_interband_ε2_from_800_to_2500_nm": 37}, "structure": {"cell": {"a": 7.679, "c": 4.422}, "sites": [["Sr", "2c", "1/3", "2/3", 0], ["La", "1a", 0, 0, 0], ["Ge", "6k", 0.3303, 0, 0.5]], "relaxed_in": "r²SCAN", "starting_structure": "a calculated one from the Alexandria database"}, "ground_state": {"method": "r²SCAN", "program": "dft", "energy_above_hull_meV_per_atom": 79, "magnetic_order": "none"}, "notes_on_the_results": {"notes": ["The free electrons' plasma energy is 4.50 eV (4.9 across c and 3.5 along c). The plasmon is given for light polarised across c, where the crystal conducts best. With the transitions between bands, the lowest plasmon lies at 13.32 eV, where that polarisation's ε₁ rises through zero and ε₂, with the free electrons' part, is 0.23.", "Up to 8 eV, the mean ε₂ of the transitions between bands has a local peak of 55 at 0.8 eV. For light polarised across c, the ε₂ of the transitions between bands is already over 1 at 0.3 eV, the lowest energy that is looked at, so no onset is given. A clear window, in which it stays under 1 just above the plasmon, is looked for only where the plasmon lies under 5 eV.", "At 633 nm, by axis, ε is −11 + 31i across c and 2.3 + 7.0i along c. Depending on the polarisation, it reflects 67% across c and 31% along c, a contrast of 36 points.", "Between 0.5 and 5 eV, a small sphere of it in water absorbs with its most prominent peak at 1.62 eV, where its cross-section for each volume is 13 μm² per μm³ and ε is −1.6 + 6.8i for the polarisation that absorbs most. By 5 eV that cross-section has risen further, to 68. The sphere's plasmon needs ε₁ near −3.5 and a small ε₂.", "From 1.75 eV to 6.15 eV, ε₁ is negative for one polarisation and positive for another. But to count as hyperbolic it has to be larger in size than ε₂ in both, and no such range is 0.05 eV wide. Within that stretch it comes nearest at 4.76 eV, where ε is −3.8 + 6.5i across c and 3.7 + 6.4i along c."]}, "run_times": {"this_property": ["r²SCAN single point with independent-particle optics (9 atoms, 360 k-points, 145 bands, k·p interpolation between the k-points): 96 s on 4 vCPUs (AMD EPYC)."]}}